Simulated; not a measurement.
{"formula": "Li3LaP2", "space_group": "P-3m1", "property": "Bader charges", "method": {"name": "r²SCAN, with Bader's analysis of the density", "program": "our DFT code", "known_error": "In our tests on over 100 crystals, our DFT code's and VASP's mean charges of an element differed by 0.01 e in the median, and by about 0.3 e at most, in perchlorates, where our DFT code's match a calculation with all the electrons."}, "notes": ["A Bader charge is not an oxidation state: in a salt it's usually smaller, and in an alloy it also counts how the atoms share the space.", "Our own script averages the atoms' charges, and gives any maximum of the density on a bond between two like atoms of a non-metal or metalloid to those atoms."], "structure": {"cell": {"a": 4.238, "c": 6.899}, "sites": [["Li", "1a", 0, 0, 0], ["Li", "2d", "1/3", "2/3", 0.1373], ["La", "1b", 0, 0, 0.5], ["P", "2d", "1/3", "2/3", 0.7624]], "relaxed_in": "r²SCAN", "starting_structure": "a calculated one from the Materials Project"}, "values": {"mean_charges_e": {"Li": 0.86, "La": 1.69, "P": -2.13}, "mean_basin_volumes_Å3": {"Li": 3.6, "La": 22.2, "P": 37.1}}, "ground_state": {"method": "r²SCAN", "program": "our DFT code", "energy_above_hull_meV_per_atom": 0, "magnetic_order": "none"}, "notes_on_the_results": {"notes": ["The remaining notes are on the crystal's structure and ground state.", "At its size, the gap in r²SCAN is typically 20 to 40% too narrow, by our tests, and can be under half the real one."]}, "run_times": {"this_property": ["Our DFT code, r²SCAN single point with Bader charges (6 atoms, 450 k-points): 8 s on 4 vCPUs (Intel Xeon)."]}}